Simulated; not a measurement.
{"material": "amorphous Mg₀.₅Si₀.₅O₀.₉₁N₀.₃₉ on 4H-SiC", "family": "amorphous insulators on GaN and silicon carbide", "design": {"channel": "4H-SiC", "host": "Si", "guest": "Mg", "share": 0.5, "nitrogen": 0.3}, "what": "one periodic stack of amorphous Mg₀.₅Si₀.₅O₀.₉₁N₀.₃₉ and 4H-SiC(0001), with two interfaces", "formula": "Mg26C120H24N24O54Si146", "method": "Quenched from the melt with the learned potential PET-MAD, and partly relaxed in r²SCAN with the channel's inner planes held. The barriers use this stack's line-up, HSE06 edges for the channel, and dielectric-dependent PBE0 edges for the vibrating glass. The channel is two mirrored halves, whose backs are capped with hydrogen and face each other across a gap.", "check_against_measurements": {"summary": "Barriers for holes were compared with 18 photoemission values from three groups, mostly of simple oxides on GaN. A change of insulator within one group's values was 0.63 eV off, against 1.03 eV for predicting no change, but among the metal oxides alone it was hardly better than predicting no change. Barriers for electrons failed the same check (1.6 eV off, no better than no change), and oxynitrides, the interface's own dipole and the other properties are unchecked.", "properties": {"barrier for holes": {"bar": "missed, with an error in a change of 0.63 eV, where 0.5 was allowed and predicting no change gives 1.03", "least_change_taken_as_resolved": "0.65 eV"}}, "failed": {"barrier for electrons": "an error in a change of 1.63 eV, against a bar of 0.50 and 1.60 for predicting no change"}}, "known_limit": "Against 12 measured cases on GaN and SiC, ten of this method's conduction edges were within about 0.8 eV, as often high as low. MgO's was about 3 eV too low, and that of an oxide of Al and Ti 1.5 eV too high. So a change in the barrier for electrons between insulators was no better than predicting none.", "caveats": ["By our own rule, a cell is partly crystallised if its cations' strongest Bragg peak is over half a perfect crystal's. Glassy ones have 0.15 to 0.4 of it, and some lie between.", "The hybrid's gaps of these glasses can miss those of real films by about 2 eV either way. Silica's is 9.9 eV against a measured 8.9 (Afanas'ev and Stesmans, 2000), and MgO's barriers on GaN are 2.3 eV for holes and 0.1 for electrons, against a measured 1.2 and 2.8 (Supardan and colleagues, 2019)."], "why_null": "On GaN, this method put the conduction edge about 3 eV too low for MgO, and 1.5 eV too high for an oxide of Al and Ti, so it gives no barrier for electrons for insulators like those.", "against_photoemission": "This very pair wasn't compared. In the check's SiO₂ on 4H-SiC, the insulator's conduction edge over the channel's valence edge is 0.13 eV above one group's measured value, and the barrier for holes is 0.88 eV above one group's measured value. Nitrogen moves the valence edge, and this design may miss by another amount.", "quench_ps": 13.8, "partly_crystallised": false, "strongest_bragg_peak_of_the_cations": 0.192, "barriers_ev": {"electrons": null, "holes": 0.508}, "r2scan_gap_at_one_k_point_ev": 1.276, "largest_force_left_ev_angstrom": 0.089, "structure_from_learned_potential": {"lattice_angstrom": [[9.228, 5.328, 0.0], [-9.228, 5.328, 0.0], [0.0, 0.0, 46.176]], "sites_fractional": [["Si", 0.0013, 0.5049, 0.5921], ["Si", 0.1726, 0.8433, 0.5959], ["Si", 0.0057, 0.0066, 0.5981], ["Si", 0.1678, 0.338, 0.592], ["Si", 0.3304, 0.6671, 0.594], ["Si", 0.344, 0.1797, 0.5942], ["Si", 0.501, 0.505, 0.5918], ["Si", 0.6702, 0.8393, 0.5928], ["Si", 0.5023, 0.0026, 0.5914], ["Si", 0.6705, 0.3418, 0.593], ["Si", 0.8412, 0.6713, 0.5942], ["Si", 0.8368, 0.1705, 0.5917], ["C", 0.1678, 0.674, 0.5799], ["C", 0.3379, 0.0084, 0.5808], ["C", 0.1718, 0.1714, 0.5816], ["C", 0.3343, 0.5036, 0.5792], ["C", 0.5003, 0.8339, 0.5797], ["C", 0.5047, 0.3397, 0.5788], ["C", 0.6721, 0.6723, 0.5813], ["C", 0.8386, 0.0041, 0.5801], ["C", 0.6693, 0.1717, 0.58], ["C", 0.8359, 0.5048, 0.5792], ["C", 0.0046, 0.8401, 0.5818], ["C", 0.001, 0.3368, 0.5789], ["Si", 0.1667, 0.6685, 0.5392], ["Si", 0.3336, 0.0013, 0.5391], ["Si", 0.1674, 0.1669, 0.5396], ["Si", 0.3332, 0.5005, 0.5386], ["Si", 0.4996, 0.8329, 0.5387], ["Si", 0.5003, 0.3338, 0.5384], ["Si", 0.6681, 0.668, 0.5392], ["Si", 0.8349, 0.0005, 0.5391], ["Si", 0.6671, 0.1676, 0.5386], ["Si", 0.8339, 0.5011, 0.5386], ["Si", 0.0008, 0.8345, 0.54], ["Si", 0.0, 0.3337, 0.5383], ["C", 0.1667, 0.5, 0.5254], ["C", 0.3333, 0.8333, 0.5254], ["C", 0.1667, 1.0, 0.5254], ["C", 0.3333, 0.3333, 0.5254], ["C", 0.5, 0.6667, 0.5254], ["C", 0.5, 0.1667, 0.5254], ["C", 0.6667, 0.5, 0.5254], ["C", 0.8333, 0.8333, 0.5254], ["C", 0.6667, 1.0, 0.5254], ["C", 0.8333, 0.3333, 0.5254], ["C", 0.0, 0.6667, 0.5254], ["C", 0.0, 0.1667, 0.5254], ["Si", 0.1667, 0.5, 0.4844], ["Si", 0.3333, 0.8333, 0.4844], ["Si", 0.1667, 1.0, 0.4844], ["Si", 0.3333, 0.3333, 0.4844], ["Si", 0.5, 0.6667, 0.4844], ["Si", 0.5, 0.1667, 0.4844], ["Si", 0.6667, 0.5, 0.4844], ["Si", 0.8333, 0.8333, 0.4844], ["Si", 0.6667, 1.0, 0.4844], ["Si", 0.8333, 0.3333, 0.4844], ["Si", 0.0, 0.6667, 0.4844], ["Si", 0.0, 0.1667, 0.4844], ["C", 0.1667, 0.6667, 0.4708], ["C", 0.3333, 0.0, 0.4708], ["C", 0.1667, 0.1667, 0.4708], ["C", 0.3333, 0.5, 0.4708], ["C", 0.5, 0.8333, 0.4708], ["C", 0.5, 0.3333, 0.4708], ["C", 0.6667, 0.6667, 0.4708], ["C", 0.8333, 0.0, 0.4708], ["C", 0.6667, 0.1667, 0.4708], ["C", 0.8333, 0.5, 0.4708], ["C", 0.0, 0.8333, 0.4708], ["C", 0.0, 0.3333, 0.4708], ["Si", 0.1667, 0.6667, 0.4299], ["Si", 0.3333, 0.0, 0.4299], ["Si", 0.1667, 0.1667, 0.4299], ["Si", 0.3333, 0.5, 0.4299], ["Si", 0.5, 0.8333, 0.4299], ["Si", 0.5, 0.3333, 0.4299], ["Si", 0.6667, 0.6667, 0.4299], ["Si", 0.8333, 0.0, 0.4299], ["Si", 0.6667, 0.1667, 0.4299], ["Si", 0.8333, 0.5, 0.4299], ["Si", 0.0, 0.8333, 0.4299], ["Si", 0.0, 0.3333, 0.4299], ["C", 1.0, 0.5, 0.4164], ["C", 0.1667, 0.8333, 0.4164], ["C", 0.0, 0.0, 0.4164], ["C", 0.1667, 0.3333, 0.4164], ["C", 0.3333, 0.6667, 0.4164], ["C", 0.3333, 0.1667, 0.4164], ["C", 0.5, 0.5, 0.4164], ["C", 0.6667, 0.8333, 0.4164], ["C", 0.5, 1.0, 0.4164], ["C", 0.6667, 0.3333, 0.4164], ["C", 0.8333, 0.6667, 0.4164], ["C", 0.8333, 0.1667, 0.4164], ["Si", 1.0, 0.5, 0.3754], ["Si", 0.1667, 0.8333, 0.3754], ["Si", 0.0, 0.0, 0.3754], ["Si", 0.1667, 0.3333, 0.3754], ["Si", 0.3333, 0.6667, 0.3754], ["Si", 0.3333, 0.1667, 0.3754], ["Si", 0.5, 0.5, 0.3754], ["Si", 0.6667, 0.8333, 0.3754], ["Si", 0.5, 1.0, 0.3754], ["Si", 0.6667, 0.3333, 0.3754], ["Si", 0.8333, 0.6667, 0.3754], ["Si", 0.8333, 0.1667, 0.3754], ["C", 0.1667, 0.6667, 0.3617], ["C", 0.3333, 0.0, 0.3617], ["C", 0.1667, 0.1667, 0.3617], ["C", 0.3333, 0.5, 0.3617], ["C", 0.5, 0.8333, 0.3617], ["C", 0.5, 0.3333, 0.3617], ["C", 0.6667, 0.6667, 0.3617], ["C", 0.8333, 0.0, 0.3617], ["C", 0.6667, 0.1667, 0.3617], ["C", 0.8333, 0.5, 0.3617], ["C", 0.0, 0.8333, 0.3617], ["C", 0.0, 0.3333, 0.3617], ["H", 0.1667, 0.6667, 0.3385], ["H", 0.3333, 0.0, 0.3385], ["H", 0.1667, 0.1667, 0.3385], ["H", 0.3333, 0.5, 0.3385], ["H", 0.5, 0.8333, 0.3385], ["H", 0.5, 0.3333, 0.3385], ["H", 0.6667, 0.6667, 0.3385], ["H", 0.8333, 0.0, 0.3385], ["H", 0.6667, 0.1667, 0.3385], ["H", 0.8333, 0.5, 0.3385], ["H", 0.0, 0.8333, 0.3385], ["H", 0.0, 0.3333, 0.3385], ["Si", 0.9941, 0.4997, 0.0007], ["Si", 0.1669, 0.8365, 0.0005], ["Si", 0.0007, 0.999, 0.0019], ["Si", 0.1642, 0.3313, 0.0008], ["Si", 0.3293, 0.6631, 0.9968], ["Si", 0.3319, 0.1636, 0.0037], ["Si", 0.4967, 0.4963, 0.0006], ["Si", 0.6699, 0.8345, 0.9971], ["Si", 0.5035, 0.9964, 0.9975], ["Si", 0.6613, 0.3324, 0.0021], ["Si", 0.8326, 0.67, 0.999], ["Si", 0.8307, 0.1726, 0.002], ["C", 0.1649, 0.6669, 0.0117], ["C", 0.3371, 0.9985, 0.0135], ["C", 0.1666, 0.1659, 0.0149], ["C", 0.3316, 0.4999, 0.0126], ["C", 0.4988, 0.8295, 0.0112], ["C", 0.4968, 0.3316, 0.015], ["C", 0.6642, 0.6649, 0.0126], ["C", 0.8342, 0.0046, 0.0132], ["C", 0.6623, 0.1653, 0.0139], ["C", 0.8291, 0.5012, 0.0138], ["C", 0.9993, 0.832, 0.0145], ["C", 0.9996, 0.3359, 0.0144], ["Si", 0.1667, 0.6668, 0.054], ["Si", 0.3345, 0.9994, 0.0548], ["Si", 0.1664, 0.1664, 0.0554], ["Si", 0.3335, 0.501, 0.0542], ["Si", 0.4997, 0.8323, 0.0533], ["Si", 0.4998, 0.3334, 0.0556], ["Si", 0.6662, 0.6666, 0.054], ["Si", 0.8332, 0.0007, 0.0544], ["Si", 0.6654, 0.1656, 0.0549], ["Si", 0.8326, 0.5008, 0.0547], ["Si", 0.9995, 0.8326, 0.055], ["Si", 1.0, 0.3337, 0.0551], ["C", 0.1667, 0.5, 0.068], ["C", 0.3333, 0.8333, 0.068], ["C", 0.1667, 1.0, 0.068], ["C", 0.3333, 0.3333, 0.068], ["C", 0.5, 0.6667, 0.068], ["C", 0.5, 0.1667, 0.068], ["C", 0.6667, 0.5, 0.068], ["C", 0.8333, 0.8333, 0.068], ["C", 0.6667, 1.0, 0.068], ["C", 0.8333, 0.3333, 0.068], ["C", 0.0, 0.6667, 0.068], ["C", 0.0, 0.1667, 0.068], ["Si", 0.1667, 0.5, 0.1091], ["Si", 0.3333, 0.8333, 0.1091], ["Si", 0.1667, 1.0, 0.1091], ["Si", 0.3333, 0.3333, 0.1091], ["Si", 0.5, 0.6667, 0.1091], ["Si", 0.5, 0.1667, 0.1091], ["Si", 0.6667, 0.5, 0.1091], ["Si", 0.8333, 0.8333, 0.1091], ["Si", 0.6667, 1.0, 0.1091], ["Si", 0.8333, 0.3333, 0.1091], ["Si", 0.0, 0.6667, 0.1091], ["Si", 0.0, 0.1667, 0.1091], ["C", 0.1667, 0.6667, 0.1227], ["C", 0.3333, 0.0, 0.1227], ["C", 0.1667, 0.1667, 0.1227], ["C", 0.3333, 0.5, 0.1227], ["C", 0.5, 0.8333, 0.1227], ["C", 0.5, 0.3333, 0.1227], ["C", 0.6667, 0.6667, 0.1227], ["C", 0.8333, 0.0, 0.1227], ["C", 0.6667, 0.1667, 0.1227], ["C", 0.8333, 0.5, 0.1227], ["C", 0.0, 0.8333, 0.1227], ["C", 0.0, 0.3333, 0.1227], ["Si", 0.1667, 0.6667, 0.1636], ["Si", 0.3333, 0.0, 0.1636], ["Si", 0.1667, 0.1667, 0.1636], ["Si", 0.3333, 0.5, 0.1636], ["Si", 0.5, 0.8333, 0.1636], ["Si", 0.5, 0.3333, 0.1636], ["Si", 0.6667, 0.6667, 0.1636], ["Si", 0.8333, 0.0, 0.1636], ["Si", 0.6667, 0.1667, 0.1636], ["Si", 0.8333, 0.5, 0.1636], ["Si", 0.0, 0.8333, 0.1636], ["Si", 0.0, 0.3333, 0.1636], ["C", 1.0, 0.5, 0.1771], ["C", 0.1667, 0.8333, 0.1771], ["C", 0.0, 0.0, 0.1771], ["C", 0.1667, 0.3333, 0.1771], ["C", 0.3333, 0.6667, 0.1771], ["C", 0.3333, 0.1667, 0.1771], ["C", 0.5, 0.5, 0.1771], ["C", 0.6667, 0.8333, 0.1771], ["C", 0.5, 1.0, 0.1771], ["C", 0.6667, 0.3333, 0.1771], ["C", 0.8333, 0.6667, 0.1771], ["C", 0.8333, 0.1667, 0.1771], ["Si", 1.0, 0.5, 0.2181], ["Si", 0.1667, 0.8333, 0.2181], ["Si", 0.0, 0.0, 0.2181], ["Si", 0.1667, 0.3333, 0.2181], ["Si", 0.3333, 0.6667, 0.2181], ["Si", 0.3333, 0.1667, 0.2181], ["Si", 0.5, 0.5, 0.2181], ["Si", 0.6667, 0.8333, 0.2181], ["Si", 0.5, 1.0, 0.2181], ["Si", 0.6667, 0.3333, 0.2181], ["Si", 0.8333, 0.6667, 0.2181], ["Si", 0.8333, 0.1667, 0.2181], ["C", 0.1667, 0.6667, 0.2318], ["C", 0.3333, 0.0, 0.2318], ["C", 0.1667, 0.1667, 0.2318], ["C", 0.3333, 0.5, 0.2318], ["C", 0.5, 0.8333, 0.2318], ["C", 0.5, 0.3333, 0.2318], ["C", 0.6667, 0.6667, 0.2318], ["C", 0.8333, 0.0, 0.2318], ["C", 0.6667, 0.1667, 0.2318], ["C", 0.8333, 0.5, 0.2318], ["C", 0.0, 0.8333, 0.2318], ["C", 0.0, 0.3333, 0.2318], ["H", 0.1667, 0.6667, 0.2549], ["H", 0.3333, 0.0, 0.2549], ["H", 0.1667, 0.1667, 0.2549], ["H", 0.3333, 0.5, 0.2549], ["H", 0.5, 0.8333, 0.2549], ["H", 0.5, 0.3333, 0.2549], ["H", 0.6667, 0.6667, 0.2549], ["H", 0.8333, 0.0, 0.2549], ["H", 0.6667, 0.1667, 0.2549], ["H", 0.8333, 0.5, 0.2549], ["H", 0.0, 0.8333, 0.2549], ["H", 0.0, 0.3333, 0.2549], ["N", 0.1684, 0.0164, 0.9144], ["O", 0.4174, 0.0031, 0.9118], ["Si", 0.0217, 0.0309, 0.9004], ["Si", 0.3594, 0.5965, 0.7568], ["Si", 0.3034, 0.6506, 0.9253], ["Mg", 0.8774, 0.7994, 0.8643], ["Mg", 0.6622, 0.8404, 0.8971], ["O", 0.1809, 0.8688, 0.965], ["N", 0.5482, 0.1268, 0.83], ["Si", 0.7061, 0.5445, 0.694], ["Si", 0.4756, 0.9163, 0.7516], ["Mg", 0.3724, 0.1343, 0.8945], ["N", 0.7098, 0.2464, 0.7094], ["Mg", 0.9041, 0.7655, 0.724], ["N", 0.5865, 0.0461, 0.7751], ["O", 0.5179, 0.9946, 0.6278], ["O", 0.6483, 0.925, 0.8178], ["Si", 0.5239, 0.3726, 0.6442], ["Mg", 0.6226, 0.5013, 0.7703], ["N", 0.0802, 0.9299, 0.6962], ["N", 0.1363, 0.3134, 0.8367], ["O", 0.4691, 0.2647, 0.7471], ["N", 0.6513, 0.327, 0.9636], ["N", 0.6884, 0.6897, 0.7989], ["N", 0.0151, 0.0164, 0.6348], ["Si", 0.5879, 0.0873, 0.6961], ["O", 0.1487, 0.3493, 0.6277], ["O", 0.4796, 0.7666, 0.7577], ["O", 0.9801, 0.3827, 0.8701], ["O", 0.5402, 0.9576, 0.7194], ["O", 0.979, 0.0788, 0.7972], ["O", 0.1781, 0.6754, 0.9119], ["Mg", 0.2057, 0.045, 0.6553], ["N", 0.675, 0.3678, 0.6307], ["Mg", 0.0017, 0.5118, 0.7773], ["Mg", 0.4504, 0.2474, 0.7064], ["N", 0.0464, 0.1993, 0.9091], ["O", 0.2551, 0.7434, 0.6894], ["Si", 0.4962, 0.3191, 0.9509], ["Si", 0.2793, 0.6736, 0.813], ["N", 0.9585, 0.8544, 0.7649], ["N", 0.8378, 0.5083, 0.6805], ["Mg", 0.9736, 0.535, 0.8945], ["Mg", 0.1877, 0.9494, 0.7719], ["O", 0.7612, 0.7166, 0.69], ["Mg", 0.0082, 0.1869, 0.6555], ["N", 0.0126, 0.9935, 0.9642], ["O", 0.9567, 0.8114, 0.8249], ["O", 0.9592, 0.4822, 0.9657], ["Mg", 0.332, 0.8255, 0.6512], ["Si", 0.0277, 0.3829, 0.835], ["Mg", 0.8564, 0.2123, 0.8948], ["O", 0.7607, 0.4293, 0.8471], ["N", 0.993, 0.4937, 0.6298], ["O", 0.4686, 0.7903, 0.9182], ["O", 0.8198, 0.1521, 0.6285], ["Si", 0.6705, 0.0069, 0.6398], ["N", 0.7013, 0.8482, 0.9618], ["N", 0.1479, 0.4536, 0.677], ["O", 0.2912, 0.5072, 0.9102], ["Si", 0.8696, 0.7449, 0.7948], ["Si", 0.84, 0.4344, 0.7183], ["O", 0.3092, 0.6456, 0.9615], ["O", 0.0316, 0.5558, 0.7206], ["Mg", 0.9465, 0.6173, 0.8353], ["N", 0.5335, 0.4245, 0.6797], ["O", 0.4115, 0.4833, 0.7646], ["O", 0.8287, 0.2042, 0.9655], ["Si", 0.3539, 0.0283, 0.8289], ["O", 0.8699, 0.355, 0.7499], ["Mg", 0.2616, 0.3405, 0.9313], ["O", 0.9833, 0.1362, 0.6972], ["Si", 0.5364, 0.9844, 0.8094], ["Si", 0.528, 0.9657, 0.9268], ["Mg", 0.8056, 0.0963, 0.7913], ["O", 0.2556, 0.2167, 0.6907], ["O", 0.426, 0.664, 0.8217], ["O", 0.2351, 0.5991, 0.7782], ["O", 0.6684, 0.7639, 0.8574], ["O", 0.8548, 0.2864, 0.816], ["O", 0.1979, 0.8731, 0.6311], ["Si", 0.6973, 0.3078, 0.8228], ["Si", 0.8151, 0.3453, 0.9513], ["O", 0.2719, 0.0843, 0.8061], ["Si", 0.1538, 0.5005, 0.6424], ["O", 0.6628, 0.0237, 0.6735], ["O", 0.685, 0.0364, 0.9104], ["O", 0.9872, 0.7007, 0.8757], ["O", 0.0118, 0.0103, 0.866], ["Mg", 0.1815, 0.8451, 0.8909], ["N", 0.8621, 0.8748, 0.9123], ["N", 0.3053, 0.6486, 0.6303], ["O", 0.2871, 0.0129, 0.8606], ["O", 0.4968, 0.4922, 0.6271], ["O", 0.8554, 0.6568, 0.6305], ["O", 0.4286, 0.0664, 0.6858], ["O", 0.3768, 0.2113, 0.6313], ["O", 0.8345, 0.3578, 0.9175], ["Mg", 0.3238, 0.4282, 0.6897], ["O", 0.1506, 0.3133, 0.9662], ["O", 0.4396, 0.3081, 0.9186], ["O", 0.8437, 0.0422, 0.7518], ["N", 0.7475, 0.5259, 0.7298], ["O", 0.287, 0.5519, 0.7237], ["O", 0.3107, 0.8967, 0.7491], ["O", 0.6719, 0.8625, 0.6289], ["Mg", 0.6374, 0.2469, 0.7577], ["Si", 0.9768, 0.0244, 0.7644], ["Si", 0.1725, 0.5794, 0.7021], ["Mg", 0.3169, 0.2691, 0.7677], ["Mg", 0.8635, 0.1828, 0.7242], ["Si", 0.8403, 0.8383, 0.9482], ["O", 0.5192, 0.9946, 0.9621], ["Mg", 0.9695, 0.1545, 0.9489], ["Si", 0.1072, 0.0956, 0.7088], ["O", 0.8449, 0.6953, 0.9634], ["Si", 0.8469, 0.5, 0.6448], ["Si", 0.6102, 0.7482, 0.8235], ["O", 0.3339, 0.1627, 0.9659], ["O", 0.479, 0.4519, 0.9652], ["N", 0.3501, 0.8658, 0.8151], ["O", 0.9016, 0.6099, 0.7902], ["Mg", 0.2534, 0.9032, 0.7087], ["Mg", 0.1592, 0.3679, 0.8792], ["N", 0.1375, 0.1227, 0.7457], ["Mg", 0.9109, 0.8335, 0.6612], ["Mg", 0.0992, 0.1094, 0.8302], ["O", 0.6498, 0.3529, 0.7933], ["N", 0.1066, 0.5653, 0.8252], ["Si", 0.1686, 0.0003, 0.9498]]}, "structure_after_r2scan": {"lattice_angstrom": [[9.228, 5.328, 0.0], [-9.228, 5.328, 0.0], [0.0, 0.0, 46.176]], "sites_fractional": [["Si", 1.0, 0.5015, 0.5924], ["Si", 0.1716, 0.8394, 0.5959], ["Si", 0.0039, 0.0024, 0.5983], ["Si", 0.1668, 0.3346, 0.5917], ["Si", 0.3289, 0.6636, 0.5945], ["Si", 0.3421, 0.1755, 0.594], ["Si", 0.4995, 0.5014, 0.592], ["Si", 0.6691, 0.8355, 0.5925], ["Si", 0.502, 0.9994, 0.5917], ["Si", 0.6689, 0.3383, 0.5929], ["Si", 0.84, 0.6675, 0.5945], ["Si", 0.8351, 0.1668, 0.592], ["C", 0.1668, 0.6707, 0.58], ["C", 0.3374, 0.0051, 0.5808], ["C", 0.1702, 0.168, 0.5814], ["C", 0.3337, 0.5011, 0.5792], ["C", 0.499, 0.8307, 0.5796], ["C", 0.5031, 0.3366, 0.5787], ["C", 0.671, 0.6687, 0.5812], ["C", 0.8373, 0.0014, 0.58], ["C", 0.6684, 0.1692, 0.5799], ["C", 0.835, 0.5018, 0.5791], ["C", 0.0033, 0.8365, 0.5818], ["C", 0.9996, 0.3336, 0.5789], ["Si", 0.1664, 0.6679, 0.5393], ["Si", 0.3336, 0.0008, 0.5393], ["Si", 0.1671, 0.1662, 0.5397], ["Si", 0.3332, 0.5003, 0.5387], ["Si", 0.4991, 0.8321, 0.5389], ["Si", 0.5001, 0.3333, 0.5385], ["Si", 0.668, 0.6673, 0.5393], ["Si", 0.8349, 0.0001, 0.5393], ["Si", 0.667, 0.1673, 0.5388], ["Si", 0.834, 0.5008, 0.5387], ["Si", 0.0006, 0.8339, 0.5402], ["Si", 0.9995, 0.333, 0.5385], ["C", 0.1667, 0.5, 0.5254], ["C", 0.3333, 0.8333, 0.5254], ["C", 0.1667, 1.0, 0.5254], ["C", 0.3333, 0.3333, 0.5254], ["C", 0.5, 0.6667, 0.5254], ["C", 0.5, 0.1667, 0.5254], ["C", 0.6667, 0.5, 0.5254], ["C", 0.8333, 0.8333, 0.5254], ["C", 0.6667, 1.0, 0.5254], ["C", 0.8333, 0.3333, 0.5254], ["C", 0.0, 0.6667, 0.5254], ["C", 0.0, 0.1667, 0.5254], ["Si", 0.1667, 0.5, 0.4844], ["Si", 0.3333, 0.8333, 0.4844], ["Si", 0.1667, 1.0, 0.4844], ["Si", 0.3333, 0.3333, 0.4844], ["Si", 0.5, 0.6667, 0.4844], ["Si", 0.5, 0.1667, 0.4844], ["Si", 0.6667, 0.5, 0.4844], ["Si", 0.8333, 0.8333, 0.4844], ["Si", 0.6667, 1.0, 0.4844], ["Si", 0.8333, 0.3333, 0.4844], ["Si", 0.0, 0.6667, 0.4844], ["Si", 0.0, 0.1667, 0.4844], ["C", 0.1667, 0.6667, 0.4708], ["C", 0.3333, 0.0, 0.4708], ["C", 0.1667, 0.1667, 0.4708], ["C", 0.3333, 0.5, 0.4708], ["C", 0.5, 0.8333, 0.4708], ["C", 0.5, 0.3333, 0.4708], ["C", 0.6667, 0.6667, 0.4708], ["C", 0.8333, 0.0, 0.4708], ["C", 0.6667, 0.1667, 0.4708], ["C", 0.8333, 0.5, 0.4708], ["C", 0.0, 0.8333, 0.4708], ["C", 0.0, 0.3333, 0.4708], ["Si", 0.1667, 0.6667, 0.4299], ["Si", 0.3333, 0.0, 0.4299], ["Si", 0.1667, 0.1667, 0.4299], ["Si", 0.3333, 0.5, 0.4299], ["Si", 0.5, 0.8333, 0.4299], ["Si", 0.5, 0.3333, 0.4299], ["Si", 0.6667, 0.6667, 0.4299], ["Si", 0.8333, 0.0, 0.4299], ["Si", 0.6667, 0.1667, 0.4299], ["Si", 0.8333, 0.5, 0.4299], ["Si", 0.0, 0.8333, 0.4299], ["Si", 0.0, 0.3333, 0.4299], ["C", 1.0, 0.5, 0.4164], ["C", 0.1667, 0.8333, 0.4164], ["C", 0.0, 0.0, 0.4164], ["C", 0.1667, 0.3333, 0.4164], ["C", 0.3333, 0.6667, 0.4164], ["C", 0.3333, 0.1667, 0.4164], ["C", 0.5, 0.5, 0.4164], ["C", 0.6667, 0.8333, 0.4164], ["C", 0.5, 1.0, 0.4164], ["C", 0.6667, 0.3333, 0.4164], ["C", 0.8333, 0.6667, 0.4164], ["C", 0.8333, 0.1667, 0.4164], ["Si", 1.0, 0.5, 0.3754], ["Si", 0.1667, 0.8333, 0.3754], ["Si", 0.0, 0.0, 0.3754], ["Si", 0.1667, 0.3333, 0.3754], ["Si", 0.3333, 0.6667, 0.3754], ["Si", 0.3333, 0.1667, 0.3754], ["Si", 0.5, 0.5, 0.3754], ["Si", 0.6667, 0.8333, 0.3754], ["Si", 0.5, 1.0, 0.3754], ["Si", 0.6667, 0.3333, 0.3754], ["Si", 0.8333, 0.6667, 0.3754], ["Si", 0.8333, 0.1667, 0.3754], ["C", 0.1667, 0.6667, 0.3617], ["C", 0.3333, 0.0, 0.3617], ["C", 0.1667, 0.1667, 0.3617], ["C", 0.3333, 0.5, 0.3617], ["C", 0.5, 0.8333, 0.3617], ["C", 0.5, 0.3333, 0.3617], ["C", 0.6667, 0.6667, 0.3617], ["C", 0.8333, 0.0, 0.3617], ["C", 0.6667, 0.1667, 0.3617], ["C", 0.8333, 0.5, 0.3617], ["C", 0.0, 0.8333, 0.3617], ["C", 0.0, 0.3333, 0.3617], ["H", 0.1667, 0.6667, 0.3385], ["H", 0.3333, 0.0, 0.3385], ["H", 0.1667, 0.1667, 0.3385], ["H", 0.3333, 0.5, 0.3385], ["H", 0.5, 0.8333, 0.3385], ["H", 0.5, 0.3333, 0.3385], ["H", 0.6667, 0.6667, 0.3385], ["H", 0.8333, 0.0, 0.3385], ["H", 0.6667, 0.1667, 0.3385], ["H", 0.8333, 0.5, 0.3385], ["H", 0.0, 0.8333, 0.3385], ["H", 0.0, 0.3333, 0.3385], ["Si", 0.992, 0.4968, 0.0004], ["Si", 0.1657, 0.8345, 0.0003], ["Si", 0.999, 0.9966, 0.0015], ["Si", 0.1617, 0.3289, 0.0002], ["Si", 0.3275, 0.6615, 0.9966], ["Si", 0.3298, 0.1614, 0.0031], ["Si", 0.4949, 0.4933, 0.0], ["Si", 0.6675, 0.831, 0.997], ["Si", 0.5024, 0.9939, 0.9984], ["Si", 0.6593, 0.3302, 0.0016], ["Si", 0.8313, 0.6673, 0.9991], ["Si", 0.8289, 0.1699, 0.0019], ["C", 0.163, 0.6646, 0.0116], ["C", 0.3357, 0.9972, 0.0136], ["C", 0.165, 0.1639, 0.0146], ["C", 0.33, 0.4979, 0.0122], ["C", 0.4968, 0.8266, 0.0117], ["C", 0.4949, 0.3291, 0.0148], ["C", 0.6624, 0.6618, 0.0127], ["C", 0.8323, 0.0021, 0.013], ["C", 0.6614, 0.164, 0.0142], ["C", 0.8277, 0.499, 0.0137], ["C", 0.998, 0.8301, 0.0145], ["C", 0.9982, 0.3338, 0.0143], ["Si", 0.1662, 0.6663, 0.0538], ["Si", 0.3343, 0.9992, 0.0546], ["Si", 0.1661, 0.1661, 0.0551], ["Si", 0.3332, 0.5005, 0.0538], ["Si", 0.4993, 0.8314, 0.0533], ["Si", 0.4995, 0.3328, 0.0554], ["Si", 0.6656, 0.6658, 0.0538], ["Si", 0.833, 0.0004, 0.0542], ["Si", 0.6653, 0.1656, 0.0548], ["Si", 0.8322, 0.5004, 0.0546], ["Si", 0.9994, 0.8323, 0.0548], ["Si", 0.9999, 0.3335, 0.0548], ["C", 0.1667, 0.5, 0.068], ["C", 0.3333, 0.8333, 0.068], ["C", 0.1667, 1.0, 0.068], ["C", 0.3333, 0.3333, 0.068], ["C", 0.5, 0.6667, 0.068], ["C", 0.5, 0.1667, 0.068], ["C", 0.6667, 0.5, 0.068], ["C", 0.8333, 0.8333, 0.068], ["C", 0.6667, 1.0, 0.068], ["C", 0.8333, 0.3333, 0.068], ["C", 0.0, 0.6667, 0.068], ["C", 0.0, 0.1667, 0.068], ["Si", 0.1667, 0.5, 0.1091], ["Si", 0.3333, 0.8333, 0.1091], ["Si", 0.1667, 1.0, 0.1091], ["Si", 0.3333, 0.3333, 0.1091], ["Si", 0.5, 0.6667, 0.1091], ["Si", 0.5, 0.1667, 0.1091], ["Si", 0.6667, 0.5, 0.1091], ["Si", 0.8333, 0.8333, 0.1091], ["Si", 0.6667, 1.0, 0.1091], ["Si", 0.8333, 0.3333, 0.1091], ["Si", 0.0, 0.6667, 0.1091], ["Si", 0.0, 0.1667, 0.1091], ["C", 0.1667, 0.6667, 0.1227], ["C", 0.3333, 0.0, 0.1227], ["C", 0.1667, 0.1667, 0.1227], ["C", 0.3333, 0.5, 0.1227], ["C", 0.5, 0.8333, 0.1227], ["C", 0.5, 0.3333, 0.1227], ["C", 0.6667, 0.6667, 0.1227], ["C", 0.8333, 0.0, 0.1227], ["C", 0.6667, 0.1667, 0.1227], ["C", 0.8333, 0.5, 0.1227], ["C", 0.0, 0.8333, 0.1227], ["C", 0.0, 0.3333, 0.1227], ["Si", 0.1667, 0.6667, 0.1636], ["Si", 0.3333, 0.0, 0.1636], ["Si", 0.1667, 0.1667, 0.1636], ["Si", 0.3333, 0.5, 0.1636], ["Si", 0.5, 0.8333, 0.1636], ["Si", 0.5, 0.3333, 0.1636], ["Si", 0.6667, 0.6667, 0.1636], ["Si", 0.8333, 0.0, 0.1636], ["Si", 0.6667, 0.1667, 0.1636], ["Si", 0.8333, 0.5, 0.1636], ["Si", 0.0, 0.8333, 0.1636], ["Si", 0.0, 0.3333, 0.1636], ["C", 1.0, 0.5, 0.1771], ["C", 0.1667, 0.8333, 0.1771], ["C", 0.0, 0.0, 0.1771], ["C", 0.1667, 0.3333, 0.1771], ["C", 0.3333, 0.6667, 0.1771], ["C", 0.3333, 0.1667, 0.1771], ["C", 0.5, 0.5, 0.1771], ["C", 0.6667, 0.8333, 0.1771], ["C", 0.5, 1.0, 0.1771], ["C", 0.6667, 0.3333, 0.1771], ["C", 0.8333, 0.6667, 0.1771], ["C", 0.8333, 0.1667, 0.1771], ["Si", 1.0, 0.5, 0.2181], ["Si", 0.1667, 0.8333, 0.2181], ["Si", 0.0, 0.0, 0.2181], ["Si", 0.1667, 0.3333, 0.2181], ["Si", 0.3333, 0.6667, 0.2181], ["Si", 0.3333, 0.1667, 0.2181], ["Si", 0.5, 0.5, 0.2181], ["Si", 0.6667, 0.8333, 0.2181], ["Si", 0.5, 1.0, 0.2181], ["Si", 0.6667, 0.3333, 0.2181], ["Si", 0.8333, 0.6667, 0.2181], ["Si", 0.8333, 0.1667, 0.2181], ["C", 0.1667, 0.6667, 0.2318], ["C", 0.3333, 0.0, 0.2318], ["C", 0.1667, 0.1667, 0.2318], ["C", 0.3333, 0.5, 0.2318], ["C", 0.5, 0.8333, 0.2318], ["C", 0.5, 0.3333, 0.2318], ["C", 0.6667, 0.6667, 0.2318], ["C", 0.8333, 0.0, 0.2318], ["C", 0.6667, 0.1667, 0.2318], ["C", 0.8333, 0.5, 0.2318], ["C", 0.0, 0.8333, 0.2318], ["C", 0.0, 0.3333, 0.2318], ["H", 0.1667, 0.6667, 0.2549], ["H", 0.3333, 0.0, 0.2549], ["H", 0.1667, 0.1667, 0.2549], ["H", 0.3333, 0.5, 0.2549], ["H", 0.5, 0.8333, 0.2549], ["H", 0.5, 0.3333, 0.2549], ["H", 0.6667, 0.6667, 0.2549], ["H", 0.8333, 0.0, 0.2549], ["H", 0.6667, 0.1667, 0.2549], ["H", 0.8333, 0.5, 0.2549], ["H", 0.0, 0.8333, 0.2549], ["H", 0.0, 0.3333, 0.2549], ["N", 0.1644, 0.0056, 0.9139], ["O", 0.457, 0.0534, 0.9157], ["Si", 0.0184, 0.0222, 0.8997], ["Si", 0.3543, 0.5704, 0.7565], ["Si", 0.2974, 0.6541, 0.9252], ["Mg", 0.8633, 0.784, 0.8638], ["Mg", 0.6551, 0.8294, 0.8986], ["O", 0.1797, 0.8662, 0.9651], ["N", 0.5308, 0.1018, 0.8295], ["Si", 0.6957, 0.5275, 0.6944], ["Si", 0.4608, 0.8864, 0.7515], ["Mg", 0.3669, 0.1286, 0.8934], ["N", 0.6985, 0.2245, 0.7077], ["Mg", 0.8948, 0.7488, 0.7244], ["N", 0.5707, 0.0158, 0.7751], ["O", 0.5192, 0.9897, 0.6278], ["O", 0.6344, 0.9062, 0.8196], ["Si", 0.5195, 0.3643, 0.6438], ["Mg", 0.6433, 0.5004, 0.7739], ["N", 0.0718, 0.9125, 0.6967], ["N", 0.1219, 0.2976, 0.8362], ["O", 0.4227, 0.1762, 0.7436], ["N", 0.6478, 0.323, 0.9631], ["N", 0.6811, 0.6812, 0.8006], ["N", 0.0119, 0.0098, 0.635], ["Si", 0.5773, 0.0628, 0.6956], ["O", 0.1479, 0.3446, 0.6271], ["O", 0.4735, 0.7404, 0.7561], ["O", 0.9709, 0.375, 0.8692], ["O", 0.5241, 0.9352, 0.7192], ["O", 0.9619, 0.0549, 0.7976], ["O", 0.1692, 0.6759, 0.9123], ["Mg", 0.2001, 0.0328, 0.6552], ["N", 0.6721, 0.3642, 0.6302], ["Mg", 0.9789, 0.4901, 0.7774], ["Mg", 0.44, 0.22, 0.7037], ["N", 0.046, 0.1925, 0.9079], ["O", 0.2396, 0.719, 0.6898], ["Si", 0.4915, 0.3133, 0.9496], ["Si", 0.2649, 0.6481, 0.8124], ["N", 0.9519, 0.8384, 0.7652], ["N", 0.8284, 0.4929, 0.6807], ["Mg", 0.9687, 0.5232, 0.8954], ["Mg", 0.1895, 0.9445, 0.7694], ["O", 0.7523, 0.6997, 0.6905], ["Mg", 0.0128, 0.1846, 0.6563], ["N", 0.01, 0.9886, 0.9638], ["O", 0.9501, 0.7889, 0.8254], ["O", 0.9543, 0.4754, 0.9655], ["Mg", 0.3287, 0.8207, 0.6529], ["Si", 0.0114, 0.3642, 0.8339], ["Mg", 0.8524, 0.2026, 0.8936], ["O", 0.7345, 0.4049, 0.8452], ["N", 0.9902, 0.4878, 0.63], ["O", 0.4584, 0.7986, 0.9175], ["O", 0.8164, 0.1457, 0.6288], ["Si", 0.6693, 0.9979, 0.64], ["N", 0.6984, 0.8412, 0.9615], ["N", 0.1407, 0.4343, 0.6765], ["O", 0.2842, 0.51, 0.91], ["Si", 0.8612, 0.7343, 0.7954], ["Si", 0.8243, 0.4096, 0.7183], ["O", 0.3065, 0.6458, 0.9613], ["O", 0.0169, 0.5232, 0.7207], ["Mg", 0.9217, 0.5897, 0.8354], ["N", 0.5235, 0.4076, 0.6796], ["O", 0.4132, 0.4599, 0.7624], ["O", 0.8254, 0.1986, 0.9656], ["Si", 0.3374, 0.0012, 0.8289], ["O", 0.8472, 0.3292, 0.7504], ["Mg", 0.2581, 0.3426, 0.9308], ["O", 0.9741, 0.1182, 0.697], ["Si", 0.52, 0.9594, 0.8095], ["Si", 0.5369, 0.9752, 0.928], ["Mg", 0.7892, 0.0718, 0.7909], ["O", 0.2453, 0.1973, 0.6898], ["O", 0.4128, 0.643, 0.8231], ["O", 0.2319, 0.5699, 0.7785], ["O", 0.6547, 0.7464, 0.8592], ["O", 0.8358, 0.2645, 0.8156], ["O", 0.1971, 0.8664, 0.6309], ["Si", 0.6751, 0.2806, 0.8216], ["Si", 0.8105, 0.3379, 0.9511], ["O", 0.2564, 0.0607, 0.8067], ["Si", 0.1518, 0.4938, 0.6425], ["O", 0.6556, 0.999, 0.6738], ["O", 0.6933, 0.0295, 0.9122], ["O", 0.9611, 0.6751, 0.8759], ["O", 0.0085, 0.9936, 0.8655], ["Mg", 0.15, 0.828, 0.8889], ["N", 0.8597, 0.8673, 0.9123], ["N", 0.3025, 0.644, 0.6308], ["O", 0.2794, 0.9885, 0.8615], ["O", 0.4938, 0.4855, 0.6272], ["O", 0.8536, 0.651, 0.6308], ["O", 0.418, 0.036, 0.6829], ["O", 0.3737, 0.204, 0.6308], ["O", 0.8324, 0.3467, 0.9175], ["Mg", 0.3188, 0.411, 0.6899], ["O", 0.144, 0.3079, 0.9656], ["O", 0.4292, 0.3069, 0.9179], ["O", 0.8318, 0.0216, 0.7515], ["N", 0.7299, 0.4994, 0.7299], ["O", 0.2763, 0.5266, 0.7237], ["O", 0.2922, 0.8561, 0.7496], ["O", 0.6711, 0.8551, 0.6284], ["Mg", 0.6137, 0.2125, 0.7567], ["Si", 0.9662, 0.0069, 0.7645], ["Si", 0.1611, 0.5552, 0.7026], ["Mg", 0.3188, 0.2482, 0.7654], ["Mg", 0.8541, 0.1634, 0.7241], ["Si", 0.8388, 0.8325, 0.9482], ["O", 0.5223, 0.9876, 0.9636], ["Mg", 0.9631, 0.1467, 0.9476], ["Si", 0.0976, 0.0781, 0.709], ["O", 0.8428, 0.6899, 0.9635], ["Si", 0.8431, 0.4927, 0.6451], ["Si", 0.5968, 0.7313, 0.8251], ["O", 0.3299, 0.1581, 0.9653], ["O", 0.4769, 0.4468, 0.9648], ["N", 0.3348, 0.8403, 0.8153], ["O", 0.866, 0.5827, 0.789], ["Mg", 0.2452, 0.8828, 0.7093], ["Mg", 0.1545, 0.3621, 0.8777], ["N", 0.1253, 0.1092, 0.7458], ["Mg", 0.9031, 0.8253, 0.6622], ["Mg", 0.091, 0.0972, 0.8293], ["O", 0.621, 0.3195, 0.7917], ["N", 0.0851, 0.5439, 0.8223], ["Si", 0.1663, 0.9955, 0.9493]]}, "definitions": "The barrier for holes is the channel's valence edge less the insulator's, and that for electrons is the insulator's conduction edge less the channel's. By our own rule, the glass's valence edge passes over one filled level for every 20 anions, which in oxides usually puts it 0.2 to 0.7 eV under the highest, and with nitrogen can put it further. Its conduction edge passes over up to as many empty levels that are spread over fewer than ten atoms.", "run_times": ["r²SCAN and HSE06 on the channel's crystal (8 atoms): 8 s on 16 vCPUs (Intel Xeon).", "melt, quench and vibrations of the glass with PET-MAD, 6 runs (129 atoms): 1,989 to 4,084 s each on 4 vCPUs (AMD EPYC).", "r²SCAN relaxation of the glass in the DFT code, 6 runs (129 atoms): 101 to 520 s each on 16 vCPUs (AMD EPYC, Intel Xeon).", "levels of the glass in the DFT code, once with HSE06 and twice with dielectric-dependent PBE0, 6 runs (129 atoms): 189 to 385 s each on 16 vCPUs (AMD EPYC, Intel Xeon).", "melt and quench of the insulator on the channel with PET-MAD, 10 runs (298 atoms): 1,140 to 3,279 s each on 16 vCPUs (AMD EPYC).", "r²SCAN relaxation of the stack in the DFT code, 10 runs (394 atoms): 217 to 723 s each on 16 vCPUs (AMD EPYC)."]}